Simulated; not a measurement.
{"formula": "ZrFe2", "space_group": "Fd-3m", "property": "relaxed structure and ground state", "method": {"name": "r²SCAN", "program": "dft", "in_general": "The crystal is relaxed with density functional theory in a plane-wave PAW code, using r²SCAN, a meta-GGA functional, with spin. DFT starts from a learned potential's guess (PET-MAD or PET-OMat) where that lies near the starting structure, and from the starting structure too where the guess goes far. A few collinear magnetic orders are tried wherever a moment survives, and the relaxation keeps the starting symmetry unless such an order lowers it. All this is at 0 K, for perfectly ordered crystals, without zero-point energy, spin–orbit coupling, a Hubbard U or long-range dispersion forces.", "caveats": ["In our tests r²SCAN made most magnetic metals' net moments too large, a few by over half. A weak moment can be several times too large, and even a large one may not be real.", "r²SCAN puts the magnetic metals Cr, Fe and Co too low in energy beside many of their compounds, so one that has been made can seem unstable, most of all where that element is among its competing phases. In our tests, the formation energies of CoSb, Co₂P, Zr₂Co, HfCo₂, FeGe, FeSi and Cr₃Si lay about 0.1 to 0.2 eV per atom above measured ones, but those of Pt's alloys with Cr or Fe (CrPt₃, FePt, FePt₃ and Fe₃Pt) lay about as far below."]}, "notes": ["r²SCAN puts the magnetic metals Cr, Fe and Co too low in energy beside many of their compounds, so one that has been made can seem unstable, most of all where that element is among its competing phases. In our tests, the formation energies of CoSb, Co₂P, Zr₂Co, HfCo₂, FeGe, FeSi and Cr₃Si lay about 0.1 to 0.2 eV per atom above measured ones, but those of Pt's alloys with Cr or Fe (CrPt₃, FePt, FePt₃ and Fe₃Pt) lay about as far below.", "In our tests r²SCAN made most magnetic metals' net moments too large, a few by over half. A weak moment can be several times too large, and even a large one may not be real."], "values": {"volume_Å3_per_atom": 14.92, "density_g_per_cm3": 7.53, "formation_energy_eV_per_atom": -0.199, "cohesive_energy_eV_per_atom": 5.21, "band_gap_eV": 0.0, "magnetic_order": "ferrimagnetic", "net_spin_moment_μB_per_formula_unit": 3.56, "largest_atomic_spin_moment_μB": 2.51}, "structure": {"origin_choice": 2, "cell": {"a": 7.101}, "sites": [["Zr", "8a", 0.125, 0.125, 0.125], ["Fe", "16d", 0.5, 0.5, 0.5]], "relaxed_in": "r²SCAN", "starting_structure": "a measured one from the Crystallography Open Database", "before_relaxation": {"space_group": "Fd-3m", "origin_choice": 2, "cell": {"a": 7.087}, "sites": [["Zr", "8a", 0.125, 0.125, 0.125], ["Fe", "16d", 0.5, 0.5, 0.5]]}}, "measured": ["Measured at an unlisted temperature: a = 7.087 Å (Brückner et al., Physica Status Solidi 23, 475, 1967; COD 1523305). The relaxed volume is 0.6% larger."], "notes_on_the_results": {"notes": ["Relaxed ZrFe₂: space group Fd-3m, 6 atoms in the primitive cell, 14.92 Å³ per atom, 7.53 g/cm³", "Neighbours: Zr has 12 Fe at 2.94 Å and 4 Zr at 3.07 Å. Fe has 6 Fe at 2.51 Å and 6 Zr at 2.94 Å [icosahedron].", "Formation energy: −0.199 eV per atom, from ω-Zr (space group P6/mmm, lower in r²SCAN than its usual form) and ferromagnetic bcc Fe (space group Im-3m).", "Magnetism: ferrimagnetic, with a net moment of 3.56 μB per formula unit (μ₀M = 0.927 T). The moments within atomic spheres, whose radii are about 0.4 of each atom's shortest bond and so grow with it, are Zr −0.72, Fe 2.51 μB.", "This is the lowest state found from seven collinear starts. On the structure relaxed from parallel spins, rougher runs with fewer k-points give the states these energies in meV per Fe, by the share of Fe–Fe pairs that are opposed: parallel on Fe with Zr opposed, 0; 1/4 at 2.51 Å and half at 4.35 Å, +155; 1/3 at 2.51 Å and 2/3 at 4.35 Å, +243; 2/3 at 2.51 Å and 1/3 at 4.35 Å, +392. With each relaxed and with the full k-points, the best other state whose large spins aren't parallel lies 151 meV per Fe higher. The list leaves out further states, from +396 up.", "Band gap (r²SCAN): none, so it is a metal. The density of states at the Fermi level, averaged over about 0.1 eV, is 0.60 per eV per atom. Its spin polarisation is 11%, in favour of the majority spin."]}, "run_times": {"this_calculation": ["r²SCAN single point, 2 runs (6 atoms, spin-polarised): 13 s (5×5×5 k-mesh) and 16 s (7×7×7 k-mesh, light settings) on 4 vCPUs (AMD EPYC).", "r²SCAN relaxation (6 atoms, 432 k-points, spin-polarised, 5 steps): 20 s on 4 vCPUs (AMD EPYC).", "r²SCAN relaxation, 3 runs (12 atoms, spin-polarised): from 12 s (256 k-points, 5 steps) to 37 s (216 k-points, 7 steps) on 16 vCPUs, summing to 62 s.", "r²SCAN single point, 9 runs: from 8 s (6 atoms, 7×7×7 k-mesh, light settings) to 52 s (12 atoms, 216 k-points, spin-polarised, light settings) on 4 vCPUs (AMD EPYC), summing to 3.7 min.", "r²SCAN single point (12 atoms, 500 k-points, spin-polarised): 17 s on 16 vCPUs (Intel Xeon).", "r²SCAN single point with band energies (6 atoms, 1,024 k-points, bands at 96 k-points, spin-polarised): 27 s on 4 vCPUs (AMD EPYC).", "Together these used 41 vCPU-minutes."]}}